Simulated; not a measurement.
{"formula": "Ca2LuReO6", "space_group": "P2_1/c", "property": "Bader charges", "method": {"name": "r²SCAN, with Bader's analysis of the density", "program": "our DFT code", "known_error": "In our tests on over 100 crystals, our DFT code's and VASP's mean charges of an element differed by 0.01 e in the median, and by about 0.3 e at most, in perchlorates, where our DFT code's match a calculation with all the electrons."}, "notes": ["A Bader charge is not an oxidation state: in a salt it's usually smaller, and in an alloy it also counts how the atoms share the space.", "Our own script averages the atoms' charges, and gives any maximum of the density on a bond between two like atoms of a non-metal or metalloid to those atoms.", "The values leave out spin–orbit coupling.", "The remaining notes are on the crystal's structure and ground state.", "The magnetic orders were compared without spin–orbit coupling, which is strong on Re, and can change which is lowest.", "r²SCAN can choose the wrong magnetic order, or give one to a crystal that really has none."], "caution": "The crystal's structure or ground state is in some doubt; see the notes after the results.", "values": {"mean_charges_e": {"Ca": 1.6, "Lu": 2.17, "Re": 2.56, "O": -1.32}, "mean_basin_volumes_Å3": {"Ca": 11.8, "Lu": 11.4, "Re": 10.3, "O": 13.4}}, "structure": {"cell": {"a": 5.543, "b": 5.741, "c": 9.679, "beta": 125.21}, "sites": [["Ca", "4e", 0.2658, 0.0543, 0.7478], ["Lu", "2a", 0, 0, 0], ["Re", "2d", 0.5, 0, 0.5], ["O", "4e", 0.1613, 0.0373, 0.2655], ["O", "4e", 0.2675, 0.6936, 0.0568], ["O", "4e", 0.3754, 0.2188, 0.0581]], "relaxed_in": "r²SCAN", "starting_structure": "a calculated one from the Open Quantum Materials Database"}, "ground_state": {"method": "r²SCAN", "program": "our DFT code", "energy_above_hull_meV_per_atom": 24, "magnetic_order": "antiferromagnetic"}, "notes_on_the_results": {"notes": ["The remaining notes are on the crystal's structure and ground state.", "The ground state's band edges weren't searched for again with spin–orbit coupling, so its gap with that may be too wide.", "Without a U, the gap in r²SCAN of a compound with moments on an open d shell can be several times too narrow."]}, "run_times": {"this_property": ["Our DFT code, r²SCAN single point with Bader charges (40 atoms, 96 k-points, spin-polarised): 1.9 min on 16 vCPUs (Intel Xeon)."]}}